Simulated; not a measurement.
{"subject": "Segregation of Au to the coincidence interface of Mo(110) with bcc Ta(110)", "series": ["Guests at the coincidence interface of Mo(110) with bcc Ta(110), in which the guest changes", "Au at the interfaces of Mo (bcc), in which the other material or the faces that meet changes"], "method": "Plane-wave PAW r²SCAN in our DFT code, at a cutoff of 450 eV, with no spin–orbit coupling, zero-point energy or entropy. The periodic cell has 87 sites and one guest for every 0.63 nm² of the interface, 8.2 Å from its images. Its size is fixed, and its second interface, whose atoms are held, is 13.6 Å away across the Mo. The learned potential PET-MAD proposed forms at the interface from 34 starts. r²SCAN relaxed 7 of those forms, mostly the likeliest to be lowest. The perfect crystal, in a cell of 128 sites, was searched likewise. The starts had the guest both on sites and in holes, and an atom that it replaces goes to the perfect crystal. The interface has more symmetry than the whole cell, so some of the forms that were relaxed may be near copies. Only the lowest of any that match is listed. A guest beside a vacancy wasn't tried, and a large one may lie lower there. Nor was it tried on the sites of the Ta or inside that, where it may lie lower. Relaxations ran to 0.015 eV/Å, looser than the program's default, on 6 k-points with a Gaussian smearing of 0.25 eV. Each energy is a single point on 38 k-points, at a smearing of 0.15 eV, with a search for lower electronic states, extrapolated to no smearing. In those the program solves a few k-points and interpolates to the rest, which isn't its default, and the search's trials take a coarser mesh. The other cells' meshes are about as dense. The other methods are such single points on r²SCAN's lowest structures, scaled to their own volume of Mo: PBEsol (330 eV, lengths × 0.9932) and RPBE (330 eV, lengths × 1.008). Neighbours are an element's atoms up to 1.25 times as far as its nearest. A segregation energy is a form's energy less that of the guest's lowest form in the perfect crystal, so a negative one means that the interface binds it. Whether the guest would dissolve or precipitate isn't tested.", "known_errors": "In our tests on 6 cases at interfaces, twice the area moved the lowest segregation energy by 0.04 eV on average (8% of the mean size, and at most 0.11 eV), and the change in the work of separation by 0.07 eV on average (8% of the mean size, and at most 0.18 eV). Harder searches on other potentials found a form over 0.05 eV lower, in the bulk or at the interface, in none of 20 random cases, and on the faces in 4 of 20. None of those tests had a compound wire or SiO2. ", "lab_check": "Too few measurements could be compared to pass or fail our segregation energies at interfaces. Against the only one, a loosely measured enthalpy at Al's interface with Al₂O₃, r²SCAN bound the guest too weakly, by 57% of the measured size.", "clean_interface": {"method": "r²SCAN", "surface_cells_of_wire_and_partner": [9, 8], "angle_between_their_shortest_lattice_vectors_deg": 19.5, "wire_strain_percent": 0, "partner_principal_strains_percent": [1.1, 1.1], "wire_thickness_A": 13.6, "partner_thickness_A": 9.3, "wire_atoms_in_a_full_layer": 9, "wire_atoms_added_at_the_interface": 1, "wires_outer_layers": [{"atoms": 1, "spacing_from_the_partners_first_layer_A": 0.08}, {"atoms": 9, "spacing_from_the_partners_first_layer_A": 2.32}], "pairs_across_the_interface": {"Mo-Ta": {"shortest_A": 2.66, "within_3.89_A": {"pairs_per_nm2": 64.9, "mean_A": 3.0}}}, "work_of_separation_J_m2": 5.29, "parted_face": "The faces keep the interface's own arrangement or number of atoms, so they aren't both perfect.", "work_of_adhesion_against_a_perfect_face_J_m2": 5.01, "work_of_parting_one_layer_within_the_wire_J_m2": 6.02, "found_by": "learned potentials' searches over translations and the number of the wire's atoms, with the lowest forms relaxed in r²SCAN. The orientation and termination were chosen, and the interface was kept sharp."}, "doubts": ["Some of these results are doubtful; see the notes after them."], "in_the_perfect_crystal": [{"form": "in place of Mo", "r²SCAN": {"site_without_the_guest": {"neighbours": "14 Mo at a mean 2.91 Å", "Voronoi_volume_A3": 15.6}, "guest_to_neighbours_A": {"Mo": [2.8, 2.8, 2.8, 2.8, 2.8, 2.8, 2.8, 2.8, 3.11, 3.11, 3.11, 3.11, 3.11, 3.11]}, "guest_Voronoi_volume_A3": 16.3, "largest_move_of_the_host_A": 0.07, "guest_Bader_charge_e": -1.15}}], "at_the_interface": [{"form": "in place of Mo, 1.0 Å from the plane, towards the Ta (the roomiest site)", "r²SCAN": {"site_without_the_guest": {"neighbours": "4 Mo at a mean 2.96 Å and 7 Ta at a mean 2.81 Å", "Voronoi_volume_A3": 16.6}, "guest_to_neighbours_A": {"Ta": [2.7, 2.7, 2.72, 2.79, 2.79, 2.86, 3.26], "Mo": [2.75, 2.84, 3.15, 3.15]}, "guest_Voronoi_volume_A3": 17.0, "largest_move_of_the_host_A": 0.1, "guest_Bader_charge_e": -1.52, "segregation_energy_eV": -1.01}}, {"form": "in place of Mo, 1.3 Å from the plane", "r²SCAN": {"site_without_the_guest": {"neighbours": "11 Mo at a mean 2.88 Å and 3 Ta at a mean 3.05 Å", "Voronoi_volume_A3": 15.9}, "guest_to_neighbours_A": {"Mo": [2.77, 2.77, 2.79, 2.79, 2.83, 2.86, 2.86, 3.11, 3.15, 3.18, 3.18], "Ta": [2.85, 3.01, 3.02]}, "guest_Voronoi_volume_A3": 16.5, "largest_move_of_the_host_A": 0.1, "guest_Bader_charge_e": -1.21, "segregation_energy_eV": -0.14}}, {"form": "in place of Mo, 1.3 Å from the plane", "r²SCAN": {"site_without_the_guest": {"neighbours": "10 Mo at a mean 2.89 Å and 4 Ta at a mean 3.02 Å", "Voronoi_volume_A3": 16.0}, "guest_to_neighbours_A": {"Mo": [2.76, 2.77, 2.79, 2.79, 2.89, 2.89, 3.13, 3.14, 3.2, 3.24], "Ta": [2.84, 2.84, 2.97, 3.11]}, "guest_Voronoi_volume_A3": 16.7, "largest_move_of_the_host_A": 0.12, "guest_Bader_charge_e": -1.24, "segregation_energy_eV": -0.13}}, {"form": "in place of Mo, 1.3 Å from the plane", "r²SCAN": {"site_without_the_guest": {"neighbours": "10 Mo at a mean 2.89 Å and 4 Ta at a mean 3.02 Å", "Voronoi_volume_A3": 16.0}, "guest_to_neighbours_A": {"Mo": [2.77, 2.77, 2.79, 2.79, 2.88, 2.88, 3.14, 3.15, 3.2, 3.2], "Ta": [2.81, 2.85, 3.06, 3.06]}, "guest_Voronoi_volume_A3": 16.7, "largest_move_of_the_host_A": 0.1, "guest_Bader_charge_e": -1.24, "segregation_energy_eV": -0.09}}, {"form": "in place of Mo, 1.3 Å from the plane", "r²SCAN": {"site_without_the_guest": {"neighbours": "11 Mo at a mean 2.92 Å and 3 Ta at a mean 2.94 Å", "Voronoi_volume_A3": 15.8}, "guest_to_neighbours_A": {"Ta": [2.78, 2.83, 3.23], "Mo": [2.78, 2.78, 2.78, 2.79, 2.82, 2.84, 3.06, 3.12, 3.14, 3.14, 3.17]}, "guest_Voronoi_volume_A3": 16.5, "largest_move_of_the_host_A": 0.17, "guest_Bader_charge_e": -1.22, "segregation_energy_eV": 0.04}}, {"form": "in place of Mo, 3.5 Å from the plane (the tightest site)", "r²SCAN": {"site_without_the_guest": {"neighbours": "14 Mo at a mean 2.90 Å", "Voronoi_volume_A3": 15.5}, "guest_to_neighbours_A": {"Mo": [2.78, 2.78, 2.78, 2.78, 2.79, 2.79, 2.79, 2.8, 3.08, 3.11, 3.11, 3.12, 3.13, 3.14]}, "guest_Voronoi_volume_A3": 16.2, "largest_move_of_the_host_A": 0.07, "guest_Bader_charge_e": -1.13, "segregation_energy_eV": 0.26}}], "lowest_form": {"segregation_energy_eV": {"r²SCAN": -1.01, "PBEsol": -0.91, "RPBE": -0.9}, "agreement": "The methods agree on the sign. In r²SCAN, PBEsol and RPBE the interface binds the guest. They span 0.11 eV, or 11% of the largest.", "second_code": "On the same structures and the relaxations' k-points, VASP's r²SCAN differs from our DFT code's by -0.004 eV, or 0.4% of the value."}, "cohesion": {"method": "The cell is parted between its two materials by 13 Å of vacuum, with a dipole correction, and relaxed. The change in the work of separation is the guest's energy on the faces less that in its lowest form at the interface (Rice and Wang's measure), so a positive one strengthens it and a negative one embrittles it. This is ideal brittle parting, with no plasticity, and it matters only as far as the guest gathers there. r²SCAN relaxed 2 of the potential's forms on the faces. The two materials stay joined at the cell's second interface.", "lab_check": "This sort missed its lab check, of the sign of a guest's effect on adhesion. With the guest in the lowest form that counted on either face, r²SCAN (in some cases r²SCAN+rVV10) had the right sign in 12 of 13 cases where it lowers a measured adhesion, and in 6 of 11 where it raises one (3 of 11 before we found values on oxides' faces unsound, and stopped counting them). With the guest kept on the wire's face those were 9 of 13 and 9 of 11. Most of the measurements are loose, and a bare face can be far more reactive than a real one.", "doubts": ["Some of these results are doubtful; see the notes after them."], "with_the_guest_on_the_face_of_the_wire": {"form": "in place of Mo, 0.3 Å beyond the outermost plane of the face of Mo, which is only of adatoms", "r²SCAN": {"site_without_the_guest": {"neighbours": "4 Mo at a mean 2.58 Å"}, "guest_off_that_site_A": 0.36, "guest_to_neighbours_A": {"Mo": [2.68, 2.68, 2.9, 3.18]}, "largest_move_of_the_host_A": 0.07, "guest_Bader_charge_e": -0.57, "change_in_work_function_eV": 0.48, "segregation_energy_eV": -2.84}, "change_in_work_of_separation_eV_per_guest": {"r²SCAN": -1.83, "PBEsol": -1.8, "RPBE": -2.01}, "at_this_coverage": {"r²SCAN": {"J_m2": -0.46, "percent_of_the_clean_work": -8.8}}, "agreement": "The methods agree on the sign. In r²SCAN, PBEsol and RPBE it lowers the work of this parting, which isn't the easiest. They span 0.21 eV, or 10% of the largest."}, "with_the_guest_on_the_face_of_the_other_material": {"form": "2.0 Å beyond the outermost plane of the face of Ta, with one Mo site left empty on the other face", "r²SCAN": {"site_without_the_guest": {"neighbours": "4 Mo at a mean 2.58 Å"}, "guest_to_neighbours_A": {"Ta": [2.68, 2.68, 3.03, 3.03]}, "largest_move_of_the_host_A": 0.12, "guest_Bader_charge_e": -0.75, "change_in_work_function_eV": -0.31, "segregation_energy_eV": -3.47}, "change_in_work_of_separation_eV_per_guest": {"r²SCAN": -2.46, "PBEsol": -2.34, "RPBE": -2.56}, "at_this_coverage": {"r²SCAN": {"J_m2": -0.62, "percent_of_the_clean_work": -11.8}}, "agreement": "The methods agree on the sign. In r²SCAN, PBEsol and RPBE it lowers the work of separation of the interface. They span 0.22 eV, or 9% of the largest."}, "notes_on_the_results": {"doubts": ["The site that is left empty held a loosely bound atom. The value with the guest on the Ta includes that gain, while those of guests that leave no site empty don't."]}}, "structure": {"about": "The lowest form at the interface, relaxed in r²SCAN, in Å, from the guest outwards. The interface is normal to z.", "cell": [[8.186, 0.0, 0.0], [-2.729, 7.718, 0.0], [-0.627, 1.257, 22.919]], "atoms": "Au 0.00 0.00 0.00; Ta -0.82 2.57 0.09; Ta 2.70 0.08 0.10; Ta 0.54 0.73 2.57; Mo -0.86 -1.22 -2.31; Ta -2.78 0.21 0.09; Ta 1.13 -2.55 0.08; Mo 0.98 1.39 -2.27; Ta -1.65 -2.33 0.03; Mo -1.75 1.38 -2.23; Mo 1.88 -1.19 -2.23; Ta 1.88 2.66 0.13; Ta -2.22 -0.47 2.62; Ta 0.29 -2.28 2.62; Ta -2.26 2.50 2.60; Ta 3.13 -1.31 2.61; Mo 0.08 -3.77 -2.23; Mo -3.58 -1.18 -2.23; Ta 0.34 3.57 2.54; Ta 3.27 1.52 2.54; Mo 0.07 0.10 -4.46; Ta -3.61 2.77 0.10; Ta 3.82 -2.48 0.10; Ta -2.39 -3.36 2.51; Ta -0.92 -1.33 4.83; Mo -2.66 -3.76 -2.23; Ta -0.90 1.57 4.85; Mo -2.67 0.10 -4.45; Mo 0.99 -2.48 -4.45; Ta 1.82 -0.36 4.85; Mo -4.50 1.39 -2.23; Mo 2.81 -3.78 -2.23; Mo -0.84 2.67 -4.45; Mo 2.80 0.10 -4.45; Mo -1.76 -2.48 -4.46; Mo 1.89 2.67 -4.47; Ta 1.80 2.52 4.85; Ta -3.63 0.59 4.87; Ta 1.76 -3.26 4.86; Mo -3.56 2.67 -4.44; Mo 3.70 -2.47 -4.44; Mo -0.84 -1.19 -6.68; Mo 0.98 1.39 -6.67; Ta 4.49 -2.30 4.86; Ta -3.68 3.48 4.85; Mo 1.89 -1.18 -6.68; Mo -1.75 1.39 -6.68; Ta 0.56 0.50 7.13; Ta -2.22 -0.28 7.15; Ta 0.34 -2.39 7.15; Mo -3.57 -1.18 -6.67; Mo 0.07 -3.76 -6.68; Ta 3.16 -1.34 7.14; Ta 0.37 3.38 7.15; Ta -2.30 2.52 7.18; Ta 3.21 1.66 7.15; Mo -2.66 -3.76 -6.68; Mo -4.47 1.39 -6.68; Mo 2.80 -3.76 -6.68; Ta -2.43 -3.18 7.13; Mo 0.07 0.11 -8.91; Mo -2.65 0.11 -8.90; Mo 0.98 -2.47 -8.91; Mo -0.83 2.68 -8.90; Mo 2.81 0.11 -8.91; Mo -1.74 -2.47 -8.91; Mo 1.89 2.68 -8.91; Mo -0.62 1.42 9.50; Mo 0.35 -1.14 9.58; Mo 2.11 1.36 9.58; Mo -2.35 -1.27 9.58; Mo -3.56 2.67 -8.91; Mo 3.71 -2.47 -8.91; Mo -3.30 1.33 9.55; Mo 3.09 -1.20 9.72; Mo -1.43 3.97 9.55; Mo 1.34 3.95 9.58; Mo -4.11 3.88 9.50; Mo -0.84 -1.17 -11.11; Mo 0.98 1.40 -11.12; Mo 1.86 -1.15 -11.13; Mo -1.74 1.39 -11.14; Mo -3.56 -1.18 -11.12; Mo 0.09 -3.75 -11.12; Mo -2.61 -3.78 -11.13; Mo -4.46 1.38 -11.12; Mo 2.81 -3.75 -11.12"}, "notes_on_the_results": {"doubts": ["One added Mo atom has entered the first layer of Ta, so this interface isn't quite sharp, and further mixing wasn't tried."]}, "run_times": ["relaxations with the learned potential PET-MAD, which propose the guest's sites, 3 runs (87 to 128 atoms): 65 to 93 s each on 16 vCPUs (AMD EPYC, Intel Xeon).", "r²SCAN relaxation in our DFT code, 17 runs (87 to 129 atoms): 177 to 1,343 s each on 8 vCPUs (AMD EPYC, Intel Xeon).", "r²SCAN single point, with a search for lower electronic states, in our DFT code, 2 runs (128 atoms): 340 to 561 s each on 16 vCPUs (AMD EPYC, Intel Xeon).", "PBEsol stresses of the perfect crystal, for its lattice, in our DFT code (1 atoms): 5 s on 16 vCPUs (AMD EPYC).", "PBEsol single point, with a search for lower electronic states, in our DFT code (128 atoms): 36 s on one H100.", "PBEsol single point, with a search for lower electronic states, in our DFT code (128 atoms): 21 s on one H200.", "RPBE stresses of the perfect crystal, for its lattice, in our DFT code (1 atoms): 4 s on 16 vCPUs (AMD EPYC).", "RPBE single point, with a search for lower electronic states, in our DFT code, 2 runs (128 atoms): 17 s each on one H100.", "r²SCAN single point, with a search for lower electronic states, in our DFT code, 8 runs (87 atoms): 716 to 1,742 s each on 8 vCPUs (AMD EPYC, Intel Xeon).", "PBEsol single point, with a search for lower electronic states, in our DFT code, 5 runs (87 atoms): 369 to 1,529 s each on 8 vCPUs (AMD EPYC, Intel Xeon).", "RPBE single point, with a search for lower electronic states, in our DFT code, 5 runs (87 atoms): 346 to 1,343 s each on 8 vCPUs (AMD EPYC, Intel Xeon).", "r²SCAN single point, with a search for lower electronic states, in our DFT code, in which at least one calculation stopped for want of memory, 3 runs (87 atoms): 163 to 2,020 s each on 8 vCPUs (AMD EPYC).", "r²SCAN single point, with a search for lower electronic states, in our DFT code (87 atoms): 54 s on one H200.", "r²SCAN single point, with a search for lower electronic states, in our DFT code, 2 runs (87 atoms): 68 to 76 s each on one H100."]}